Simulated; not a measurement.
{"formula": "Cu2CdGeTe2Se2", "space_group": "Fmm2", "property": "shifts of the vibrations at Γ with pressure", "method": {"name": "harmonic modes at Γ, from force constants by displacements in r²SCAN+rVV10, in cells with 2% less and more volume, with the shape and atoms relaxed", "program": "The DFT code, with our own scripts for the modes and their slopes", "known_error": "In our only test on a metal, Sb, the slope was nearly twice the measured one, while in 14 insulators without moments, half of 62 measured slopes, all under 10 cm⁻¹ per GPa, were met within 0.4."}, "notes": ["A Grüneisen parameter is −d ln ν/d ln V, and a slope is that times the frequency over the bulk modulus, both at zero pressure and 0 K.", "Under 50 cm⁻¹ neither a Grüneisen parameter nor a slope counts as a value, since a small error in the forces can change them much.", "In our tests, two codes' Grüneisen parameters differed by up to 0.15 for lines above 170 cm⁻¹, and mostly by up to 0.4 for those from 90 to 150, and none under 90 was compared. For a line near 90 cm⁻¹ that pressure softens fast, they were −5.9 and −4.4.", "In our tests on 20 non-magnetic metals in r²SCAN, 1.5 times the k-points along each axis changed the highest line's Grüneisen parameter by 3% or less in 18, and by 10 and 14% in the other two.", "The k-points can move a metal's low modes far: in our tests a denser mesh raised one by half in one metal, and made a large imaginary one real in another.", "The values leave out spin–orbit coupling.", "The remaining notes are on the crystal's structure and ground state.", "r²SCAN+rVV10 puts Cu's and Ag's filled d levels too high, so such a compound's gap is typically 0.6 to 1.1 eV too narrow, and can close."], "caution": "Some of these results are doubtful; see the notes after them.", "values": {"highest_mode_slope_cm-1_per_GPa": 5.9, "highest_mode_gruneisen_parameter": 1.42, "least_gruneisen_parameter_of_modes_from_50_cm-1": -0.2, "modes": [{"frequency_cm-1": 41, "symmetry": "B1", "allowed_in": "Raman and infrared", "gruneisen_parameter": null, "slope_cm-1_per_GPa": null, "kinetic_energy_and_motion": "Cd 37%, Te 23%, Cu 19%"}, {"frequency_cm-1": 41, "symmetry": "B2", "allowed_in": "Raman and infrared", "gruneisen_parameter": null, "slope_cm-1_per_GPa": null, "kinetic_energy_and_motion": "Cu 30%, Cd 27%, Te 23%"}, {"frequency_cm-1": 63, "symmetry": "A2", "allowed_in": "Raman", "gruneisen_parameter": -0.1, "slope_cm-1_per_GPa": -0.1, "kinetic_energy_and_motion": "Cu 67%, Te 26%"}, {"frequency_cm-1": 66, "symmetry": "A1", "allowed_in": "Raman and infrared", "gruneisen_parameter": 0.1, "slope_cm-1_per_GPa": 0.1, "kinetic_energy_and_motion": "Cd 50%, Te 25%, Ge 15%"}, {"frequency_cm-1": 78, "symmetry": "B2", "allowed_in": "Raman and infrared", "gruneisen_parameter": -0.2, "slope_cm-1_per_GPa": -0.3, "kinetic_energy_and_motion": "Te 51%, Cu 26%, Ge 16%"}, {"frequency_cm-1": 82, "symmetry": "B1", "allowed_in": "Raman and infrared", "gruneisen_parameter": -0.1, "slope_cm-1_per_GPa": -0.2, "kinetic_energy_and_motion": "Se 37%, Cu 32%, Ge 22%"}, {"frequency_cm-1": 138, "symmetry": "B2", "allowed_in": "Raman and infrared", "gruneisen_parameter": 1.4, "slope_cm-1_per_GPa": 3.3, "kinetic_energy_and_motion": "Cd 46%, Cu 29%, Te 22%"}, {"frequency_cm-1": 140, "symmetry": "A1", "allowed_in": "Raman and infrared", "gruneisen_parameter": 1.8, "slope_cm-1_per_GPa": 4.3, "kinetic_energy_and_motion": "Cu 68%, Te 19%"}, {"frequency_cm-1": 140, "symmetry": "B1", "allowed_in": "Raman and infrared", "gruneisen_parameter": 2.4, "slope_cm-1_per_GPa": 5.8, "kinetic_energy_and_motion": "Cu 45%, Cd 30%, Se 18%"}, {"frequency_cm-1": 150, "symmetry": "A1", "allowed_in": "Raman and infrared", "gruneisen_parameter": 1.4, "slope_cm-1_per_GPa": 3.6, "kinetic_energy_and_motion": "Te 63%, Se 20%"}, {"frequency_cm-1": 154, "symmetry": "A2", "allowed_in": "Raman", "gruneisen_parameter": 1.7, "slope_cm-1_per_GPa": 4.4, "kinetic_energy_and_motion": "Te 59%, Se 32%"}, {"frequency_cm-1": 165, "symmetry": "A1", "allowed_in": "Raman and infrared", "gruneisen_parameter": 1.6, "slope_cm-1_per_GPa": 4.5, "kinetic_energy_and_motion": "Se 55%, Te 40%"}, {"frequency_cm-1": 167, "symmetry": "B2", "allowed_in": "Raman and infrared", "gruneisen_parameter": 2.1, "slope_cm-1_per_GPa": 6.0, "kinetic_energy_and_motion": "Cu 54%, Te 38%"}, {"frequency_cm-1": 172, "symmetry": "B1", "allowed_in": "Raman and infrared", "gruneisen_parameter": 2.18, "slope_cm-1_per_GPa": 6.3, "kinetic_energy_and_motion": "Se 49%, Cu 33%"}, {"frequency_cm-1": 179, "symmetry": "A1", "allowed_in": "Raman and infrared", "gruneisen_parameter": 1.47, "slope_cm-1_per_GPa": 4.4, "kinetic_energy_and_motion": "Se 66%, Cd 23%"}, {"frequency_cm-1": 180, "symmetry": "B1", "allowed_in": "Raman and infrared", "gruneisen_parameter": 2.28, "slope_cm-1_per_GPa": 6.9, "kinetic_energy_and_motion": "Cu 53%, Te 33%"}, {"frequency_cm-1": 187, "symmetry": "B2", "allowed_in": "Raman and infrared", "gruneisen_parameter": 3.13, "slope_cm-1_per_GPa": 9.8, "kinetic_energy_and_motion": "Se 54%, Cu 44%; stretches Cu–Se"}, {"frequency_cm-1": 187, "symmetry": "A2", "allowed_in": "Raman", "gruneisen_parameter": 2.29, "slope_cm-1_per_GPa": 7.2, "kinetic_energy_and_motion": "Se 61%, Cu 24%; stretches Cu–Se"}, {"frequency_cm-1": 225, "symmetry": "B2", "allowed_in": "Raman and infrared", "gruneisen_parameter": 1.39, "slope_cm-1_per_GPa": 5.3, "kinetic_energy_and_motion": "Ge 71%, Te 29%"}, {"frequency_cm-1": 230, "symmetry": "B1", "allowed_in": "Raman and infrared", "gruneisen_parameter": 1.48, "slope_cm-1_per_GPa": 5.7, "kinetic_energy_and_motion": "Ge 55%, Se 45%; stretches Ge–Se"}, {"frequency_cm-1": 246, "symmetry": "A1", "allowed_in": "Raman and infrared", "gruneisen_parameter": 1.42, "slope_cm-1_per_GPa": 5.9, "kinetic_energy_and_motion": "Ge 66%, Se 24%; stretches Ge–Se"}], "bulk_modulus_GPa": 60, "percent_change_of_axes_for_1_percent_of_volume": {"a": 0.31, "b": 0.31, "c": 0.38}}, "structure": {"cell": {"a": 8.407, "b": 8.452, "c": 11.439}, "sites": [["Cu", "8b", 0.25, 0.25, 0], ["Cd", "4a", 0, 0, 0.2255], ["Ge", "4a", 0, 0, 0.732], ["Te", "8c", 0, 0.2381, 0.8752], ["Se", "8d", 0.2285, 0, 0.6016]], "relaxed_in": "r²SCAN+rVV10", "starting_structure": "a calculated one from the Open Quantum Materials Database"}, "ground_state": {"method": "r²SCAN+rVV10", "program": "dft", "energy_above_hull_meV_per_atom": 30, "magnetic_order": "none"}, "notes_on_the_results": {"notes": ["If it's really a metal, free electrons largely hide the infrared lines.", "A separate calculation of its harmonic spectrum, by frozen waves, found no imaginary mode at its own wavevectors."]}, "run_times": {"this_property": ["r²SCAN+rVV10 relaxation in a fixed cell, 6 runs (8 atoms, 432 k-points): from 19 s (3 steps) to 2.1 min (6 steps) on 16 vCPUs, summing to 4.4 min.", "r²SCAN+rVV10 finite-difference Γ-point phonons with their ground state, 3 runs (8 atoms, 432 k-points): 11 to 18 min each on 16 vCPUs (Intel Xeon), summing to 41 min.", "Together these used 12 vCPU-hours."]}}